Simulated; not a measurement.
{"fragment": "CH3CH2CH2CH3", "formula": "C4H10", "face": "NbSi₂(10-12)", "about": "Part of a network of reactions for the thermal atomic layer deposition of NbSi2 on itself. The slab was cut from the crystal at rev-vdW-DF2's lattice (a = 4.810, c = 6.607 Å), and is 7.6 Å thick, with its lowest 52% of atoms held and Si outermost. In rev-vdW-DF2 it had the lowest surface energy, by only 1 to 3%, of 24 endings of 6 low-index faces that aren't polar, each in its smallest cell, at chemical potentials midway between those of the film's equilibria with its two neighbouring solids. In rev-vdW-DF2's tests of this slab with Cl, CO and an adatom, a finer k-mesh than the energies' moved an energy of adsorption by up to 0.006 eV (0.5%), a wider cell (where the site was the same) by 0.01 eV (1.0%), and more held layers by 0.03 eV (2.5%), where the percentages are of those energies' mean size.", "method": "Plane-wave PAW DFT. rev-vdW-DF2 made the structures and vibrations, from starts that learned potentials proposed, and r²SCAN+rVV10, optB88-vdW and RPBE are single points on those structures. optB88-vdW is close kin to rev-vdW-DF2, so their agreement shows little, and RPBE has no dispersion, so it binds large fragments too weakly. A star marks what is adsorbed. Each fragment is alone in its cell on a clean face, where a film that grows is crowded and rough. Energies are electronic, with no zero-point energy unless they say so. The slab is Nb27Si60, with its lowest 45 atoms held, in a cell of 1.53 nm² by 25 Å, with a dipole correction. Its k-mesh is 2×2 shifted for structures and 3×3 shifted for energies, which are extrapolated from a Gaussian smearing of 0.2 eV. Each energy had a search for lower electronic states. rev-vdW-DF2's also tested for a magnet, and the other methods have spin only where it found one. Free molecules and solids were relaxed in rev-vdW-DF2 too, in cells and meshes of their own, and each method has one cutoff for them and the slab. Atoms count as bonded within 1.22 times the sum of their covalent radii plus 0.1 Å, and hollows of different stacking aren't told apart. Wavenumbers are with the slab held still, so by the reduced mass the stretch of a bond to one of its atoms is too low, by up to about half where that atom is much the lighter.", "search": "The learned potential PET-MAD relaxed 112 starts, which were made by docking it at random sites. It then tried 64 changes to the lowest. Another learned potential relaxed 144 more starts. DFT relaxed 5 of the proposed structures.", "known_errors": ["Against 9 binding energies of H, O and small molecules on Ru, Rh and Ir, derived from measurements, the mean absolute error was 0.33 eV (29% of the mean size) in rev-vdW-DF2, 0.49 (43%) in r²SCAN+rVV10, 0.33 (29%) in optB88-vdW and 0.29 (25%) in RPBE. In rev-vdW-DF2, all of them were too strong. RPBE's error is mostly that of NH₃ and two alkanes, which it binds too weakly or not at all. In rev-vdW-DF2, 7 differences between them of over 0.2 eV (0.61 on average) were 25% off, and 100% had the right sign. So rev-vdW-DF2 missed our pass mark (0.2 eV and 25%, with differences under 50% off and 85% right in sign). Trends between faces are barely tested. No measured case had a halogen, a precursor or a large ligand, or was on Mo or a compound.", "A random 75 early fragments were searched again, about three times as hard and from another seed. In rev-vdW-DF2 that found a state over 0.1 eV lower (3% of a mean formation energy) in 6 of them, by at most 0.8 eV. The larger ones among them had had about 50 to 65 starts on PET-MAD, where later ones have 112."], "adsorption_energy_eV": {"reaction": "CH3CH2CH2CH3(g) → CH3CH2CH2CH3*", "rev-vdW-DF2": -0.4, "r²SCAN+rVV10": -0.4, "optB88-vdW": -0.49, "RPBE": 0.21, "range": "0.70 eV, 187% of their mean size (0.09 eV without RPBE)", "signs": "differ, but only by RPBE's"}, "formation_energy_eV": {"reaction": "4 CH4(g) → CH3CH2CH2CH3* + 3 H2(g)", "rev-vdW-DF2": 1.56, "r²SCAN+rVV10": 1.81, "optB88-vdW": 1.47, "RPBE": 2.59, "range": "1.12 eV, 60% of their mean size (0.34 eV without RPBE)", "signs": "agree"}, "desorption": {"about": "Whole, by detailed balance with an ideal gas, assuming that every collision sticks with no barrier, on 15 sites a nm². It may react sooner. The adsorbate's atoms vibrate harmonically on a rigid slab, with imaginary modes and those under 50 cm⁻¹ raised to that, which understates the entropy of what is loosely bound.", "°C": [200, 300, 400], "rev-vdW-DF2_zero_point_change_on_adsorbing_eV": 0.0, "free_energy_of_adsorption_at_10_Pa_eV": {"rev-vdW-DF2": [0.71, 0.93, 1.15], "r²SCAN+rVV10": [0.71, 0.93, 1.14], "optB88-vdW": [0.61, 0.83, 1.05]}, "log10_rate_constant_per_s": {"rev-vdW-DF2": [11.6, 12.2, 12.5], "r²SCAN+rVV10": [11.6, 12.1, 12.5], "optB88-vdW": [10.6, 11.3, 11.8], "range": [1.0, 0.9, 0.7]}, "unbound_at_this_structure_or_too_weakly_bound_for_a_rate_in": ["RPBE"]}, "in_rev-vdW-DF2": {"bonded": "no bond to the slab", "bonds_to_the_slab_Å": "none, and the nearest contact is 3.12 Å", "own_bonds_Å": {"C1–C5": 1.53, "C5–C8": 1.53, "C8–C11": 1.53}, "bader_charge_e": -0.06, "bader_charges_e": {"C1": 0.02, "C5": 0.05, "C8": 0.06, "C11": 0.02}, "work_function_eV": {"clean": 4.98, "with_it": 4.88}, "largest_move_of_a_slab_atom_Å": 0.01, "wavenumbers_cm-1": "23 32 45 53 64 87 143 229 254 267 418 704 780 823 928 948 999 1046 1134 1159 1240 1274 1280 1338 1357 1360 1419 1427 1436 1439 1446 1450 2881 2885 2913 2920 2926 2938 2976 2980 2996 2996", "poses_and_their_eV_above_it_on_the_structures_mesh": [["no bond to the slab", 0.0], ["no bond to the slab", 0.02]], "structure_Å": "C1 0.00 0.00 3.17; H2 0.45 1.00 3.19; H3 -0.70 -0.03 2.32; H4 -0.59 -0.12 4.09; C5 1.06 -1.09 3.05; H6 1.76 -1.03 3.90; H7 1.67 -0.93 2.15; C8 0.47 -2.50 2.99; H9 -0.17 -2.59 2.09; H10 -0.20 -2.65 3.86; C11 1.53 -3.60 2.96; H12 2.21 -3.47 2.10; H13 2.16 -3.56 3.87; H14 1.09 -4.60 2.89"}, "run_times": ["a search for a fragment's poses with the learned potential PET-MAD (101 atoms): 1,020 s on 16 vCPUs (Intel Xeon).", "relaxations with a learned potential, and not DFT (101 atoms): 24 s on one shared H100.", "rev-vdW-DF2 relaxation of a slab, 6 runs (87 to 101 atoms): 33 to 1,159 s each on 16 vCPUs (AMD EPYC, Intel Xeon).", "rev-vdW-DF2 single point on a slab, with a search for lower electronic states, 3 runs (87 to 101 atoms): 16 to 316 s each on 16 vCPUs (AMD EPYC, Intel Xeon).", "r²SCAN+rVV10 single point on a slab, with a search for lower electronic states, 2 runs (87 to 101 atoms): 89 to 200 s each on 16 vCPUs (AMD EPYC).", "optB88-vdW single point on a slab, with a search for lower electronic states, 2 runs (87 to 101 atoms): 48 to 78 s each on 16 vCPUs (AMD EPYC).", "RPBE single point on a slab, with a search for lower electronic states, 2 runs (87 to 101 atoms): 24 to 38 s each on 16 vCPUs (AMD EPYC).", "rev-vdW-DF2 force constants of an adsorbate by finite differences in the DFT code, 3 runs (101 atoms): 465 to 1,387 s each on 16 vCPUs (AMD EPYC, Intel Xeon)."]}